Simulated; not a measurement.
{"formula": "ZrO2", "space_group": "P2_1/c", "property": "the elastic constants, and the bulk, shear and Young's moduli", "method": {"name": "small strains, starting from the crystal as relaxed in revPBE+D3", "program": "our DFT code", "run_in": "revPBE+D3", "as_run": ["Our DFT code strained the relaxed crystal, in revPBE+D3."], "by_quantity": ["bulk modulus: revPBE+D3, Hill's mean"], "in_general": "The cell is strained slightly along each independent direction, its atoms are relaxed, and the elastic constants are read from the stresses, in the ground state's own method and magnetic order. The moduli are Hill's means for a dense polycrystal at 0 K. They say how a perfect crystal gives at first, and nothing of when it yields or breaks. Our DFT code, VASP or ABINIT gives the forces and stresses, and our own scripts fit the constants to them. Outside our DFT code they also relax the atoms, and they correct VASP's stress for its cutoff."}, "notes": ["Our DFT code strained the relaxed crystal, in revPBE+D3."], "structure": {"cell": {"a": 5.129, "b": 5.249, "c": 5.29, "beta": 99.15}, "sites": [["Zr", "4e", 0.2232, 0.0424, 0.2901], ["O", "4e", 0.0535, 0.7411, 0.5194], ["O", "4e", 0.425, 0.154, 0.6675]], "relaxed_in": "revPBE+D3", "starting_structure": "a measured one from the Crystallography Open Database"}, "values": {"bulk_modulus_in_GPa": 152, "shear_modulus_in_GPa": 87, "Young's_modulus_in_GPa": 220}, "notes_on_the_results": {"notes": ["Elastic constants in GPa (atoms relaxed under strains of about 1%, x along a and y in the plane of a and b): C₁₁ = 280, C₁₂ = 154, C₁₃ = 64.0, C₂₂ = 393, C₂₃ = 126, C₃₃ = 197, C₄₄ = 84.6, C₅₅ = 82.4, C₆₆ = 127, C₁₅ = 53.1, C₂₅ = 1.5, C₃₅ = 22.6, C₄₆ = −9.6.", "A polycrystal, by Hill's mean: bulk modulus 152 GPa, shear modulus 87.3 GPa, Young's modulus 220 GPa, Poisson's ratio 0.26."]}, "run_times": {"this_calculation": ["Our DFT code, revPBE+D3 relaxation in a fixed cell for the elastic constants, 5 runs (12 atoms, 126 k-points): from 8 s (1 step) to 42 s (6 steps) on 4 vCPUs (Intel Xeon), summing to 2.9 min.", "Our DFT code, revPBE+D3 relaxation in a fixed cell for the elastic constants, 4 runs (12 atoms, 126 k-points): from 6 s to 21 s (both of those: 5 steps) on 16 vCPUs, summing to 53 s.", "Together these used 26 vCPU-minutes."]}}